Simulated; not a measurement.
{"formula": "Sr2MgPtO6", "space_group": "Fm-3m", "property": "orbital make-up of the electronic states", "method": {"name": "r²SCAN, with Löwdin's projections of the states", "program": "our DFT code", "known_error": "In our tests on 61 crystals, our DFT code and VASP agreed within 0.05 eV on a centre and 1 point on a share nine times in ten, but another choice of orbitals often changes a share by 10 to 60% of itself, and typically moves a centre by 0.1 eV, or by 0.3 for an early metal's d and 0.7 for a metal's p."}, "notes": ["Our DFT code projects the states on free atoms' orbitals, made orthogonal by Löwdin's method, and our own script averages over energy, so counts and shares are approximate.", "A shell's centre is the mean energy of the middle 80% of its filled states, over all its element's atoms, and its marks are the means around their 10% and 90% points. Its count includes its share of the bonds, so a formally empty shell has one too.", "What a shell has below the lowest energy that is counted, as in the 2s bands of N, O and F, is left out, so its count can be short.", "Energies are from the Fermi level, and states are counted down to −12 eV. A shell may have gaps between its marks, so its centre is a mean and needn't be a level. Weight in a distant band can pull a mark far out, and the centre too.", "Densities of states are of both spins, and are converged to about 5%, except beside narrow peaks and in dips. Those at the Fermi level are averaged over about 0.1 eV, so beside a steep edge they take in its tail.", "The rest of the states lies in shells that aren't named, such as most elements' outer s, or in no orbital, as between the atoms. Most metals' empty p shells aren't projected on, so their neighbours' counts and shares take in part of that weight.", "The empty d shell of Sr is projected on for the shares, and not for the counts.", "The d shell of Sr is wide enough to take in part of the neighbours' states, so its weight at the Fermi level can be too high.", "These states are calculated without spin–orbit coupling, which would split Pt 5d.", "The remaining notes are on the crystal's structure and ground state.", "Without a U, r²SCAN can turn an insulating oxide or halide with moments into a metal.", "The magnetic orders were compared without spin–orbit coupling, which is strong on Pt, and can change which is lowest.", "r²SCAN can give a metal moments that are too large, or that the real one lacks, and can choose the wrong order."], "caution": "The crystal's structure or ground state is in some doubt; see the notes after the results.", "structure": {"cell": {"a": 7.891}, "sites": [["Sr", "8c", 0.25, 0.25, 0.25], ["Mg", "4a", 0, 0, 0], ["Pt", "4b", 0.5, 0.5, 0.5], ["O", "24e", 0.255, 0, 0]], "relaxed_in": "r²SCAN", "starting_structure": "a calculated one from the Open Quantum Materials Database"}, "values": {"filled_shells": {"Pt 5d": {"electrons_per_atom": 7.0, "centre_eV": -5.46, "lower_mark_eV": -6.8, "upper_mark_eV": -0.6}, "O 2p": {"electrons_per_atom": 5.1, "centre_eV": -2.59, "lower_mark_eV": -6.1, "upper_mark_eV": -0.7}}, "states_at_the_fermi_level_per_eV_per_atom": 0.32, "mean_states_per_eV_per_atom_in_ranges_from_the_fermi_level": {"−1.5 to 0 eV": 0.73, "−0.3 to 0 eV": 0.43, "0 to 0.3 eV": 0.38, "0 to 1.5 eV": 0.13}, "shares_at_the_fermi_level_percent": {"O 2p": 61, "Pt 5d": 32, "Sr 4d": 4, "the rest": 3}, "states_at_the_fermi_level_per_eV_per_atom_of_its_element": {"Sr 4d": 0.063, "Pt 5d": 1.03, "O 2p": 0.33}}, "ground_state": {"method": "r²SCAN", "program": "our DFT code", "energy_above_hull_meV_per_atom": 1, "magnetic_order": "antiferromagnetic"}, "notes_on_the_results": {"notes": ["Within 1.5 eV of the Fermi level the density of states, per eV and atom and averaged over about 0.1 eV, is highest (1.13) at −1.40 eV. It stays above half of that from −2.73 to −0.33 eV, which reaches beyond those 1.5 eV. Within 1.5 eV of the Fermi level it is lowest (0.000) at the upper end of that range.", "The remaining notes are on the crystal's structure and ground state.", "Spin–orbit coupling takes the ground state's density of states at the Fermi level from 0.32 to 0.41 per eV per atom.", "By the formula's charges, its Pt has four 5d electrons, and in an octahedron spin–orbit coupling usually leaves such an ion with no moment (J = 0). So the real crystal may well have no moments on Pt, and no order of them. In our tests K₂OsBr₆ and Ba₂YIrO₆ kept their moments even with the coupling, though both are really non-magnetic (Warzanowski et al., doi:10.1103/PhysRevB.108.125120, 2023; and Hammerath et al., arXiv:1707.06027, 2017).", "Spin–orbit coupling takes the ground state's largest spin moment from 0.49 to 0.33 μB."]}, "run_times": {"this_property": ["Our DFT code, r²SCAN single point with density of states, 2 runs (20 atoms, 8×8×8 k-mesh, 14×14×14 k-mesh for the density of states, spin-polarised): 97 s to 1.8 min each on 16 vCPUs (AMD EPYC).", "Of these, the runs added for the analysis of the shells (methods run: r²SCAN) used 26 vCPU-minutes.", "Of these, the runs added for the analysis of the Fermi level (methods run: r²SCAN) used 29 vCPU-minutes.", "A calculation may also rest on runs that weren't added for it."]}}